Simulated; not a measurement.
{"formula": "LiBi3O4Cl2", "space_group": "Amm2", "property": "spin–orbit splittings at the band edges", "method": {"name": "r²SCAN with spin–orbit coupling", "program": "dft", "known_error": "In our tests on 11 semiconductors with no atom heavier than tellurium, r²SCAN's split-off energies were typically 5% under the measured ones (in Carrier and Wei, arXiv:cond-mat/0403409), while its gaps are usually too narrow, and its spin splittings have had only one test against measurement (Sakano et al., arXiv:1205.3005)."}, "notes": ["The bands, and so the gap, were made self-consistent with spin–orbit coupling, with no atom moved.", "Coordinates of k are in the reciprocal axes of the conventional cell.", "The remaining notes are on the crystal's structure and ground state.", "With spin–orbit coupling a gap in r²SCAN is usually too narrow, so it needn't be nearer the real one than the gap without."], "values": {"r²SCAN_gap_without_the_coupling_eV": 3.05, "r²SCAN_gap_with_the_coupling_eV": 2.63, "valence_top_at": "near k = (0.5, 0.58, 0)", "conduction_bottom_at": "near k = (0.06, 0, 1)", "valence_spin_splitting_meV": 13, "conduction_spin_splitting_meV": 180, "conduction_spin_splitting_coefficient_α_eV_Å": 1.3}, "structure": {"cell": {"a": 5.453, "b": 5.458, "c": 12.173}, "sites": [["Li", "2a", 0, 0, 0], ["Bi", "2a", 0, 0, 0.3543], ["Bi", "2b", 0.5, 0, 0.5451], ["Bi", "2b", 0.5, 0, 0.8576], ["O", "8f", 0.2527, 0.2463, 0.45], ["Cl", "2a", 0, 0, 0.7127], ["Cl", "2b", 0.5, 0, 0.2026]], "relaxed_in": "r²SCAN", "starting_structure": "a calculated one from the Materials Project"}, "ground_state": {"method": "r²SCAN", "program": "dft", "energy_above_hull_meV_per_atom": 6, "magnetic_order": "none"}, "notes_on_the_results": {"notes": ["Without the coupling, neither edge is a threefold level that lies clear of the other bands, so no split-off energy is given.", "Spins at the valence edge: the band's two branches lie 13 meV apart, with their spins along [1 0 0]. The edge is a valley away from the k-points at which time reversal makes them meet, so it has no linear coefficient. Of such points the band comes nearest to the edge at the zone-boundary point k = (0.5, 0.5, 0.5), 41 meV lower, near which its branches part by 2αk, with α of 0.07 eV Å across [0 0 1] and next to nothing along it.", "Spins at the conduction edge: the band's two branches lie 179 meV apart. The edge lies 0.072 Å⁻¹ from the zone-boundary point k = (0, 0, 1), where time reversal makes them meet, and 42 meV lower than the band there. Near that point they part by 2αk, with a linear coefficient α of 1.26 eV Å along [1 0 0], 1.08 along [0 1 0], and next to nothing at right angles to both. The spins circle round the point at right angles to k, in Rashba's pattern. Their component along any one axis makes up at most 62% of their squared length, with each direction of k weighted by its splitting squared. But the spin–orbit field that splits the branches keeps less to one axis than the spins do, since they follow it more fully along some axes than along others. The field's share, which is the largest α² over the sum of α² along α's three principal axes, is 58%, and counts as the overall share. Rashba's pattern makes up 99% of the spins' squared length, with the same weights.", "The remaining notes are on the crystal's structure and ground state.", "The crystal lies 6 meV per atom above another structure of this formula, one from the Materials Project in space group Cmcm.", "Without spin–orbit coupling, a wide gap in r²SCAN of an oxide of Bi is typically within about 10% of the measured edge of absorption."]}, "run_times": {"this_property": ["r²SCAN+SOC single point with band energies (10 atoms, 75 k-points, with a search for the band edges over many further k-points): 28 s on 16 vCPUs (Intel Xeon)."]}}